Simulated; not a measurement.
{"formula": "NH4B6PO10(OH)4·H2O", "space_group": "P-1", "property": "orbital make-up of the electronic states", "method": {"name": "r²SCAN+rVV10, with Löwdin's projections of the states", "program": "our DFT code", "known_error": "In our tests on 61 crystals, our DFT code and VASP agreed within 0.05 eV on a centre and 1 point on a share nine times in ten, but another choice of orbitals often changes a share by 10 to 60% of itself, and typically moves a centre by 0.1 eV, or by 0.3 for an early metal's d and 0.7 for a metal's p."}, "notes": ["Our DFT code projects the states on free atoms' orbitals, made orthogonal by Löwdin's method, and our own script averages over energy, so counts and shares are approximate.", "A shell's centre is the mean energy of the middle 80% of its filled states, over all its element's atoms, and its marks are the means around their 10% and 90% points. Its count includes its share of the bonds, so a formally empty shell has one too.", "What a shell has below the lowest energy that is counted, as in the 2s bands of N, O and F, is left out, so its count can be short.", "Energies are from the valence-band top, and states are counted down to −12 eV. A shell may have gaps between its marks, so its centre is a mean and needn't be a level. Weight in a distant band can pull a mark far out, and the centre too.", "The shares of the highest filled and the lowest empty state are means over any states that are degenerate with them. Those within 0.3 eV can differ, since a flatter band nearby can outweigh that state.", "The remaining notes are on the crystal's structure and ground state.", "The gap in r²SCAN+rVV10 is typically 20 to 30% too narrow, by our tests."], "caution": "Some of these results are doubtful; see the notes after them.", "values": {"filled_shells": {"N 2p": {"electrons_per_atom": 4.2, "centre_eV": -5.89, "lower_mark_eV": -6.4, "upper_mark_eV": -3.4}, "H 1s": {"electrons_per_atom": 0.4, "centre_eV": -6.05, "lower_mark_eV": -7.5, "upper_mark_eV": -4.2}, "B 2p": {"electrons_per_atom": 1.1, "centre_eV": -5.07, "lower_mark_eV": -7.7, "upper_mark_eV": -2.2}, "P 3p": {"electrons_per_atom": 1.1, "centre_eV": -5.98, "lower_mark_eV": -8.8, "upper_mark_eV": -2.5}, "O 2p": {"electrons_per_atom": 4.9, "centre_eV": -3.08, "lower_mark_eV": -7.4, "upper_mark_eV": -0.6}}, "shares_within_0.3_eV_of_the_valence_band_top_percent": {"O 2p": 96, "N 2p": 2, "the rest": 1}, "shares_within_0.3_eV_of_the_conduction_band_bottom_percent": {"H 1s": 29, "B 2p": 4, "O 2p": 3, "the rest": 64}, "shares_of_the_highest_filled_state_percent": {"O 2p": 96, "N 2p": 3, "the rest": 1}, "shares_of_the_lowest_empty_state_percent": {"H 1s": 31, "B 2p": 2, "O 2p": 2, "the rest": 65}}, "structure": {"cell": {"a": 7.876, "b": 9.092, "c": 9.866, "alpha": 69.51, "beta": 71.36, "gamma": 68.33}, "sites": [["N", "2i", 0.1387, 0.1287, 0.3523], ["H", "2i", 0.0269, 0.105, 0.3379], ["H", "2i", 0.0898, 0.1873, 0.4351], ["H", "2i", 0.1405, 1.0163, 0.7222], ["H", "2i", 0.1442, 0.5819, 0.4884], ["H", "2i", 0.1341, 0.5858, 0.8551], ["H", "2i", 0.1966, 0.2009, 0.2557], ["H", "2i", 0.2391, 0.0209, 0.3831], ["H", "2i", 0.2865, 0.8732, 0.6588], ["H", "2i", 0.333, 0.3331, 0.0013], ["H", "2i", 0.3947, 0.36, 0.3448], ["B", "2i", 0.0483, 0.7816, 0.0385], ["B", "2i", 0.0883, 0.6615, 0.2924], ["B", "2i", 0.2222, 0.4963, 0.1186], ["B", "2i", 0.2732, 0.4326, 0.7293], ["B", "2i", 0.4446, 0.2831, 0.5445], ["B", "2i", 0.4999, 0.1599, 0.7969], ["P", "2i", 0.2632, 0.9767, 0.0082], ["O", "2i", -0.0122, 0.7804, 0.1944], ["O", "2i", 0.0606, 0.6745, 0.4312], ["O", "2i", 0.1092, 0.1335, 0.0373], ["O", "2i", 0.1309, 0.6184, 0.0166], ["O", "2i", 0.143, 0.5704, 0.759], ["O", "2i", 0.1683, 0.9578, 0.6488], ["O", "2i", 0.1911, 0.8724, 0.9602], ["O", "2i", 0.2165, 0.5221, 0.2511], ["O", "2i", 0.3053, 0.417, 0.5873], ["O", "2i", 0.3217, 0.3449, 0.0996], ["O", "2i", 0.3252, 0.878, 0.155], ["O", "2i", 0.3714, 0.3125, 0.8287], ["O", "2i", 0.4241, 0.0177, 0.8813], ["O", "2i", 0.4798, 0.2722, 0.4037], ["O", "2i", 0.4533, 0.8332, 0.3584]], "relaxed_in": "r²SCAN+rVV10", "starting_structure": "a measured one from the Crystallography Open Database"}, "ground_state": {"method": "r²SCAN+rVV10", "program": "our DFT code", "energy_above_hull_meV_per_atom": 1, "magnetic_order": "none"}, "notes_on_the_results": {"notes": ["The rest of the states lies in shells that aren't named, such as most elements' outer s, or in no orbital, as between the atoms. At the conduction-band bottom it is so large that the named shells are a poor description.", "The remaining notes are on the crystal's structure and ground state.", "Its volume ends 6% smaller than in the measured structure from which it began. The calculation leaves out thermal and zero-point expansion."]}, "run_times": {"this_property": ["Our DFT code, r²SCAN+rVV10 single point with density of states (66 atoms, 36 k-points, 336-point k-mesh for the density of states): 3.4 min on 16 vCPUs (AMD EPYC)."]}}